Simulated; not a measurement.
{"material": "Hf0.5Zr0.5O2 with Ga on 6.25% of the cation sites and compensating vacancies on 1.56% of the O sites, as a (111) film at -1% biaxial strain", "wanted": "its permittivity, stiffness and piezoelectric constants", "series": ["Hf0.5Zr0.5O2 with 2 X on cation sites and 1 anion vacancy, in a cell of 32 formula units, as a (111) film at -1% strain: the element X changes", "Hf0.5Zr0.5O2 with 2 Ga on cation sites and 1 anion vacancy, in a cell of 32 formula units, as a (111) film: the strain changes", "Fluorite oxides with 2 Ga on cation sites and 1 anion vacancy, in a cell of 32 formula units, as a (111) film at -1% strain: the host changes"], "method": "Plane-wave PAW DFT in our DFT code, at 0 K, in a neutral periodic cell of 32 formula units, Hf15Zr15Ga2O63, with a smooth cutoff centred at 570 eV (510 in HSE06). Structures were searched with the learned potential PET-MAD, and relaxed on the forces of r²SCAN+rVV10. The cations are in one fixed quasi-random arrangement. Vacancies and guest anions are on the lowest sites that a search of each stress-free phase found. The search for the tetragonal phase leans against forms in which Hf and Zr lose their eighth bond, so such a form can lie lower. The film is a bulk cell with no surfaces, whose plane is held at this strain from the same composition's stress-free polar phase (positive is tensile). It can stretch and shear out of that plane. The other phases are clamped to that plane, each in the lowest of the orientations that fit it best. One that wasn't found may last in an orientation that fits less well. Values in r²SCAN, PBEsol and LDA are each relaxed again in that functional, on its own lattice. Gaps are between the last filled and the first empty level on four k-points that include Γ, after a search for lower electronic states, and HSE06's are on the r²SCAN+rVV10 structures. Optical permittivities and Born charges are by perturbation theory, on k-points that our DFT code refines. The ions' harmonic response, the stiffness and the Berry phases are by finite differences on the k-point (¼, ¼, ¼).", "definitions": "Permittivities are relative and at fixed strain, stiffnesses are at fixed field, and piezoelectric constants are the proper ones. All are those of one domain, with no part from moving walls, hopping defects or a change of phase. Axes 1, 2 and 3 are x, y and z, which lie along or near each cell's a, b and c. In the polar phase a is the long axis, and c points along the polarisation as counted from the fluorite structure. The tetragonal phase has a cell like the fluorite's, and its fourfold axis is that of its largest shift, which is usually a. d33f is along the normal of the film, with the plane across it clamped. A mean is a third of the trace. Stiffnesses are the slopes of the stress in the strained state, and C13 is that of σ3. The effective polar frequency is that at which one vibration with all the Born charges' strength would give the ions' part of the permittivity. The shifts are means along axis 3, for a field or a strain along it, and linearity is tested only there. Coordinations are Hoppe's effective ones.", "known_errors": ["Mean errors of r²SCAN+rVV10 against measurements at room temperature, with marks that were set beforehand: monoclinic and polar fluorites' static permittivity, 17% on 4 values (mark 25%); bulk yttria-stabilised zirconia's static permittivity, 21% on 4 values (mark 20%) and 44% on 1 change with doping, which misses; doped tetragonal and cubic films' static permittivity, 41% on 6 values (mark 25%), which misses; yttria-stabilised zirconia's optical permittivity, 9% on 1 value (mark 10%).", "For HfO2 and its alloys alone, the sizes were off by these amounts: static permittivity −31 to +145% (8 values).", "For ZrO2 and its alloys alone, the sizes were off by these amounts: static permittivity −11 to +27% (6 values); optical permittivity +9% (1 value).", "Laboratories differ by up to about half on these permittivities. Stiffnesses, piezoelectric constants, strained films and uncompensated vacancies weren't checked against measurements.", "Against denser k-meshes, in one or two doped cells, the semilocal permittivities, stiffnesses and e33 moved by 0.2% at most, and the shears' e by under 2%, but the one k-point splits tetragonal HfO2's two equal principal values by up to 6%.", "In 16 polar cells VASP, along our DFT code's patterns of shifts, differed on average by 2.9% in the ions' part of ε33, 3.7% in e33 and 0.6% in C33.", "In 3 doped hafnias, the standard deviation between two or three quasi-random arrangements was 0 to 2% in the monoclinic phase's mean static permittivity, 1 to 5% in the polar one's, 18 to 39% in the tetragonal one's and 7 to 43% in e33.", "In 5 doped zirconias, the standard deviation between two or three quasi-random arrangements was 0 to 1% in the monoclinic phase's mean static permittivity, 1 to 10% in the polar one's, 2 to 7% in the tetragonal one's and 3 to 32% in e33."], "doubts": ["Some of these results are doubtful; see the notes after them."], "phases": {"polar orthorhombic (Pca2₁)": {"mean_static_permittivity": {"r²SCAN+rVV10": 25.1, "r²SCAN": 26.5, "PBEsol": 26.8, "LDA": 25.0}, "static_permittivity_normal_to_the_film": {"r²SCAN+rVV10": 26.8, "r²SCAN": 28.5, "PBEsol": 28.8, "LDA": 26.6}, "static_permittivity_11_22_33": {"r²SCAN+rVV10": [19.8, 24.9, 30.6], "r²SCAN": [20.2, 26.2, 33.0], "PBEsol": [21.1, 26.8, 32.5], "LDA": [20.0, 25.2, 29.8]}, "mean_optical_permittivity": {"r²SCAN+rVV10": 4.84, "r²SCAN": 4.81, "PBEsol": 5.27, "LDA": 5.27}, "e33_C_per_m2": {"r²SCAN+rVV10": -1.65, "r²SCAN": -1.56, "PBEsol": -1.56, "LDA": -1.71}, "e31_C_per_m2": {"r²SCAN+rVV10": -1.44, "r²SCAN": -1.64, "PBEsol": -1.21, "LDA": -0.88}, "e32_C_per_m2": {"r²SCAN+rVV10": -1.86, "r²SCAN": -1.96, "PBEsol": -1.81, "LDA": -1.62}, "e15_C_per_m2": {"r²SCAN+rVV10": -0.22, "r²SCAN": -0.27, "PBEsol": -0.23, "LDA": -0.14}, "e24_C_per_m2": {"r²SCAN+rVV10": 0.88, "r²SCAN": 0.92, "PBEsol": 0.96, "LDA": 0.97}, "d33f_pm_per_V": {"r²SCAN+rVV10": -6.67, "r²SCAN": -9.34, "PBEsol": -6.85, "LDA": -4.7}, "C11_C22_C33_GPa": {"r²SCAN+rVV10": [362, 402, 404], "r²SCAN": [339, 397, 403], "PBEsol": [348, 386, 387], "LDA": [388, 410, 404]}, "C23_C13_C12_GPa": {"r²SCAN+rVV10": [136, 115, 145], "r²SCAN": [134, 106, 134], "PBEsol": [133, 115, 143], "LDA": [144, 134, 164]}, "C44_C55_C66_GPa": {"r²SCAN+rVV10": [77, 65, 107], "r²SCAN": [75, 53, 97], "PBEsol": [71, 59, 100], "LDA": [76, 70, 112]}, "gap_eV": {"r²SCAN+rVV10": 4.09, "r²SCAN": 4.1, "PBEsol": 3.63, "LDA": 3.65, "HSE06": 5.21}, "lattice_constants_A": {"r²SCAN+rVV10": [5.221, 5.017, 5.039], "r²SCAN": [5.242, 5.027, 5.055], "PBEsol": [5.212, 5.012, 5.034], "LDA": [5.161, 4.976, 4.992]}, "what_explains_them_in_r²SCAN+rVV10": {"angles_deg": [89.2, 89.3, 89.2], "volume_per_cation_site_A3": 32.99, "density_g_per_cm3": 8.17, "by_element": {"Ga": {"coordination": 4.9, "bond_A": 1.953, "bader_charge_e": 2.01, "mean_born_charge_e": 3.49, "shift_against_O_pm_per_MV_per_cm": 1.18, "shift_against_O_pm_per_percent_of_strain": -1.69}, "Hf": {"coordination": 6.7, "bond_A": 2.122, "bader_charge_e": 2.73, "mean_born_charge_e": 5.21, "shift_against_O_pm_per_MV_per_cm": 1.07, "shift_against_O_pm_per_percent_of_strain": -1.05}, "Zr": {"coordination": 6.5, "bond_A": 2.13, "bader_charge_e": 2.68, "mean_born_charge_e": 5.3, "shift_against_O_pm_per_MV_per_cm": 1.13, "shift_against_O_pm_per_percent_of_strain": -1.18}, "O": {"coordination": 3.3, "bond_A": 2.115, "bader_charge_e": -1.35, "mean_born_charge_e": -2.61}}, "mean_stress_in_the_plane_GPa": -3.7, "anions'_mean_polar_shift_A": 0.245, "vacancies'_and_guest_anions'_sites": [{"what": "anion vacancy", "bonded_sites": ["Ga", "Zr", "Zr"], "nearest_dopant_A": 2.1}], "effective_polar_frequency_per_cm": 289, "ions'_part_of_the_permittivity_33": {"linear": 25.8, "between fields of ±1 MV/cm": 26.0}, "with_the_ions_clamped": {"e33_C_per_m2": 0.58, "C33_GPa": 457}, "ions'_part_of_e33_C_per_m2": {"linear": -2.23, "between strains of ±0.5%": -2.23}}}, "tetragonal (P4₂/nmc)": {"orientation": "It has its fourfold axis at about 55° to the film's normal.", "mean_static_permittivity": {"r²SCAN+rVV10": 36.0, "r²SCAN": 38.8, "PBEsol": 38.2, "LDA": 37.5}, "static_permittivity_normal_to_the_film": {"r²SCAN+rVV10": 38.7, "r²SCAN": 36.7, "PBEsol": 41.0, "LDA": 39.3}, "static_permittivity's_principal_values": {"r²SCAN+rVV10": [18.9, 42.4, 46.7], "r²SCAN": [19.0, 41.9, 55.6], "PBEsol": [20.2, 44.1, 50.2], "LDA": [20.1, 45.0, 47.4]}, "mean_optical_permittivity": {"r²SCAN+rVV10": 4.85, "r²SCAN": 4.82, "PBEsol": 5.28, "LDA": 5.29}, "gap_eV": {"r²SCAN+rVV10": 4.61, "r²SCAN": 4.63, "PBEsol": 4.09, "LDA": 4.1, "HSE06": 5.77}, "lattice_constants_A": {"r²SCAN+rVV10": [5.173, 5.059, 5.075], "r²SCAN": [5.199, 5.071, 5.086], "PBEsol": [5.161, 5.055, 5.071], "LDA": [5.102, 5.012, 5.026]}, "share_of_Hf_and_Zr_with_eight_bonds_of_those_that_vacancies_allow": {"r²SCAN+rVV10": 0.65, "r²SCAN": 0.61, "PBEsol": 0.65, "LDA": 0.76}, "what_explains_them_in_r²SCAN+rVV10": {"angles_deg": [88.3, 89.5, 89.3], "volume_per_cation_site_A3": 33.18, "density_g_per_cm3": 8.121, "by_element": {"Ga": {"coordination": 4.1, "bond_A": 1.897, "bader_charge_e": 1.99, "mean_born_charge_e": 3.33, "shift_against_O_pm_per_MV_per_cm": 1.1}, "Hf": {"coordination": 6.4, "bond_A": 2.124, "bader_charge_e": 2.73, "mean_born_charge_e": 5.21, "shift_against_O_pm_per_MV_per_cm": 1.7}, "Zr": {"coordination": 6.5, "bond_A": 2.144, "bader_charge_e": 2.69, "mean_born_charge_e": 5.34, "shift_against_O_pm_per_MV_per_cm": 1.56}, "O": {"coordination": 3.2, "bond_A": 2.117, "bader_charge_e": -1.35, "mean_born_charge_e": -2.62}}, "mean_stress_in_the_plane_GPa": 0.0, "anions'_mean_tetragonal_shift_along_a_b_c_A": [0.29, 0.0, 0.03], "vacancies'_and_guest_anions'_sites": [{"what": "anion vacancy", "bonded_sites": ["Ga", "Hf", "Hf", "Hf"], "nearest_dopant_A": 2.4}], "effective_polar_frequency_per_cm": 231, "ions'_part_of_the_permittivity_33": {"linear": 37.6, "between fields of ±1 MV/cm": 38.3}}}, "monoclinic (P2₁/c)": {"orientation": "It has its long axis (when stress-free) at about 55° to the film's normal, its twofold axis at about 55° to the film's normal and the normal within its acute angle.", "mean_static_permittivity": {"r²SCAN+rVV10": 26.2, "r²SCAN": 25.1, "PBEsol": 25.5}, "static_permittivity_normal_to_the_film": {"r²SCAN+rVV10": 25.3, "r²SCAN": 23.3, "PBEsol": 23.8}, "static_permittivity's_principal_values": {"r²SCAN+rVV10": [16.9, 25.4, 36.4], "r²SCAN": [16.8, 25.0, 33.4], "PBEsol": [17.5, 24.9, 34.2]}, "mean_optical_permittivity": {"r²SCAN+rVV10": 4.68, "r²SCAN": 4.65, "PBEsol": 5.08}, "gap_eV": {"r²SCAN+rVV10": 4.61, "r²SCAN": 4.6, "PBEsol": 4.08, "HSE06": 5.77}, "lattice_constants_A": {"r²SCAN+rVV10": [5.054, 5.132, 5.338], "r²SCAN": [5.065, 5.149, 5.37], "PBEsol": [5.051, 5.13, 5.339]}, "no_value": {"LDA": "It relaxed to a structure nearer to the tetragonal phase. It ended 0.33 Å rms from the pure tetragonal phase, with 1 atom over 0.7 Å from its sites, and 48% of the way to the monoclinic phase."}, "what_explains_them_in_r²SCAN+rVV10": {"angles_deg": [84.8, 87.9, 89.8], "volume_per_cation_site_A3": 34.45, "density_g_per_cm3": 7.823, "by_element": {"Ga": {"coordination": 4.4, "bond_A": 1.91, "bader_charge_e": 1.99, "mean_born_charge_e": 3.35, "shift_against_O_pm_per_MV_per_cm": 0.64}, "Hf": {"coordination": 6.3, "bond_A": 2.112, "bader_charge_e": 2.73, "mean_born_charge_e": 5.18, "shift_against_O_pm_per_MV_per_cm": 0.51}, "Zr": {"coordination": 6.2, "bond_A": 2.123, "bader_charge_e": 2.69, "mean_born_charge_e": 5.28, "shift_against_O_pm_per_MV_per_cm": 0.53}, "O": {"coordination": 3.1, "bond_A": 2.106, "bader_charge_e": -1.35, "mean_born_charge_e": -2.59}}, "mean_stress_in_the_plane_GPa": 0.4, "vacancies'_and_guest_anions'_sites": [{"what": "anion vacancy", "bonded_sites": ["Ga", "Hf", "Zr"], "nearest_dopant_A": 2.1}], "effective_polar_frequency_per_cm": 275, "ions'_part_of_the_permittivity_33": {"linear": 12.8, "between fields of ±1 MV/cm": 12.9}}}}, "changes": {"from": "Hf0.5Zr0.5O2 with Ga on 6.25% of the cation sites and compensating vacancies on 1.56% of the O sites, as a (111) film at 0% biaxial strain", "the polar phase's static permittivity normal to the film": {"r²SCAN+rVV10": 1.4, "r²SCAN": 2.3, "PBEsol": 2.1, "LDA": 1.1, "methods_agree_on_the_sign": "yes"}, "the polar phase's e33, in C/m²": {"r²SCAN+rVV10": -0.36, "r²SCAN": -0.38, "PBEsol": -0.33, "LDA": -0.42, "methods_agree_on_the_sign": "yes"}, "the polar phase's d33 with its plane clamped, in pm/V": {"r²SCAN+rVV10": -3.44, "r²SCAN": -5.3, "PBEsol": -3.81, "LDA": -2.62, "methods_agree_on_the_sign": "yes"}, "the tetragonal phase's static permittivity normal to the film, with its fourfold axis at about 55° to the film's normal": {"r²SCAN+rVV10": -11.3, "r²SCAN": -8.6, "PBEsol": -16.3, "LDA": -0.6, "methods_agree_on_the_sign": "yes", "note": "In at least one method the other case's tetragonal cell is far from its pure phase."}}, "r²SCAN+rVV10_structure_of_the_polar_phase": {"cell_A": [[10.441, 0.079, 0.059], [0.059, 10.033, 0.059], [0.059, 0.079, 10.078]], "fractional_positions": {"Ga": "0.0035 0.9986 0.9952; 0.7745 0.5024 0.7334", "Hf": "0.9844 0.9938 0.4983; 0.0157 0.7663 0.2435; 0.9863 0.4946 0.4982; 0.0061 0.2569 0.7543; 0.7344 0.7574 0.4997; 0.7368 0.2649 0.5112; 0.5139 0.7506 0.7483; 0.5181 0.7526 0.2494; 0.4789 0.4893 0.0030; 0.4851 0.4920 0.5045; 0.5098 0.2586 0.7519; 0.2690 0.9898 0.2504; 0.2357 0.7576 0.0011; 0.2322 0.7593 0.4997; 0.2302 0.2541 0.0014", "Zr": "0.0132 0.7610 0.7529; 0.9811 0.4940 0.9972; 0.0172 0.2549 0.2522; 0.7632 0.9889 0.7523; 0.7559 0.9895 0.2529; 0.7356 0.7466 0.9855; 0.7664 0.4895 0.2537; 0.7321 0.2686 0.9849; 0.4919 0.9893 0.0017; 0.4857 0.9925 0.5031; 0.5223 0.2578 0.2578; 0.2636 0.9896 0.7540; 0.2590 0.4917 0.7501; 0.2647 0.4893 0.2536; 0.2335 0.2579 0.5046", "O": "0.8623 0.8531 0.8669; 0.8841 0.8572 0.6181; 0.8633 0.8523 0.3679; 0.8963 0.9044 0.1163; 0.9301 0.5958 0.8216; 0.8181 0.5908 0.5676; 0.9360 0.5915 0.3169; 0.8183 0.5918 0.0787; 0.8514 0.3738 0.8620; 0.8873 0.3570 0.6207; 0.8679 0.3553 0.3748; 0.8817 0.3416 0.1164; 0.9116 0.1091 0.8680; 0.8237 0.0977 0.5862; 0.9264 0.0915 0.3227; 0.6125 0.8842 0.8711; 0.6347 0.8932 0.6239; 0.6156 0.8919 0.3724; 0.6453 0.8769 0.1226; 0.6796 0.6437 0.8155; 0.5646 0.6620 0.5664; 0.6832 0.6562 0.3244; 0.5648 0.6524 0.0701; 0.5968 0.3752 0.8883; 0.6376 0.3997 0.6389; 0.6184 0.3931 0.3829; 0.6336 0.3912 0.1285; 0.6718 0.1510 0.8262; 0.5681 0.1623 0.5751; 0.6861 0.1571 0.3383; 0.6143 0.1300 0.0937; 0.3664 0.8526 0.8762; 0.3829 0.8527 0.6254; 0.3669 0.8531 0.3746; 0.3933 0.8551 0.1241; 0.4293 0.5860 0.8208; 0.3163 0.5897 0.5690; 0.4342 0.5857 0.3201; 0.3123 0.5874 0.0729; 0.3546 0.3549 0.8755; 0.3828 0.3563 0.6264; 0.3696 0.3529 0.3787; 0.3863 0.3479 0.1259; 0.4291 0.0906 0.8272; 0.3197 0.0905 0.5754; 0.4359 0.0881 0.3212; 0.3288 0.0933 0.0745; 0.1118 0.8990 0.8816; 0.1340 0.8947 0.6256; 0.1142 0.8947 0.3751; 0.1496 0.8853 0.1308; 0.1817 0.6619 0.8239; 0.0682 0.6584 0.5727; 0.1808 0.6605 0.3207; 0.0603 0.6647 0.0670; 0.1059 0.3880 0.8748; 0.1307 0.3922 0.6267; 0.1178 0.3924 0.3761; 0.1333 0.3911 0.1245; 0.1751 0.1567 0.8245; 0.0659 0.1545 0.5800; 0.1829 0.1549 0.3282; 0.0709 0.1466 0.0799"}}, "notes_on_the_results": {"doubts": ["In every method the tetragonal cell has distorted with the cell's own period, and only 61 to 76% of the Hf and Zr that could have eight bonds keep them. That can halve its permittivity.", "In every method the monoclinic cell lies 39 to 43% of the way from the pure phase to the tetragonal phase, so its permittivity can be far from an undistorted one's."]}, "run_times": ["one phase's search with PET-MAD, and its r²SCAN+rVV10 relaxations in our DFT code, 3 runs (95 atoms): 739 to 1,021 s each on 4 vCPUs (AMD EPYC).", "one phase's search with PET-MAD, and its r²SCAN+rVV10 relaxations in our DFT code, 3 runs (95 atoms): 730 to 1,269 s each on 8 vCPUs (AMD EPYC).", "one phase's r²SCAN+rVV10 relaxations in our DFT code as a clamped film, with starts and steps from PET-MAD, 3 runs (95 atoms): 325 to 888 s each on 8 vCPUs (AMD EPYC, Intel Xeon).", "r²SCAN+rVV10 relaxations and responses to fields and strains, for 3 phases, in our DFT code (95 atoms): 4,031 s on 16 vCPUs (AMD EPYC).", "the phases relaxed again in r²SCAN, in our DFT code, with steps from PET-MAD (95 atoms): 243 s on 8 vCPUs (AMD EPYC).", "r²SCAN relaxations and responses to fields and strains, for 3 phases, in our DFT code (95 atoms): 3,040 s on 16 vCPUs (AMD EPYC).", "the phases relaxed again in PBEsol, in our DFT code, with steps from PET-MAD (95 atoms): 203 s on 8 vCPUs (AMD EPYC).", "PBEsol relaxations and responses to fields and strains, for 3 phases, in our DFT code (95 atoms): 1,526 s on 16 vCPUs (AMD EPYC).", "the phases relaxed again in LDA, in our DFT code, with steps from PET-MAD (95 atoms): 273 s on 8 vCPUs (AMD EPYC).", "LDA relaxations and responses to fields and strains, for 2 phases, in our DFT code (95 atoms): 979 s on 16 vCPUs (AMD EPYC).", "HSE06 single points in our DFT code, with a search for lower electronic states (95 atoms): 34 s on one H200."]}